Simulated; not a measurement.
{"subject": "Segregation of Al in place of Co to the coincidence interface of Si-terminated CoSi2(111) with Ta-terminated WC-type TaN(0001)", "series": ["Guests in place of Co at the coincidence interface of Si-terminated CoSi2(111) with Ta-terminated WC-type TaN(0001), in which the guest changes", "Al in place of Co at the interfaces of CoSi2 (fluorite), in which the other material or the faces that meet changes"], "method": "Plane-wave PAW r²SCAN, at a cutoff of 510 eV, with no spin–orbit coupling, zero-point energy or entropy. The periodic cell has 189 sites and one guest for every 0.86 nm² of the interface, 9.9 Å from its images. Its size is fixed, and its second interface, whose atoms are held, is 15.5 Å away across the CoSi2. The learned potential PET-MAD proposed forms at the interface from 50 starts. r²SCAN relaxed 6 of those forms, mostly the likeliest to be lowest. The perfect crystal, in a cell of 96 sites, was searched likewise. Throughout, the perfect crystal included, the guest replaces one Co atom. It may prefer another sort of site, which isn't compared here. A guest beside a vacancy wasn't tried, and a large one may lie lower there. Nor was it tried on the sites of the TaN or inside that, where it may lie lower. Relaxations ran to 0.015 eV/Å, looser than the program's default, on 4 k-points with a Gaussian smearing of 0.25 eV. Each energy is a single point on 24 k-points, at a smearing of 0.15 eV, with a search for lower electronic states, extrapolated to no smearing. In those the program solves a few k-points and interpolates to the rest, which isn't its default, and the search's trials take a coarser mesh. The other cells' meshes are about as dense. The other methods are such single points on r²SCAN's lowest structures, scaled to their own volume of CoSi2: PBEsol (480 eV, lengths × 0.9993) and RPBE (480 eV, lengths × 1.0144). Neighbours are an element's atoms up to 1.25 times as far as its nearest. A Bader charge is left out where the program warned that the basins are ill-defined. A segregation energy is a form's energy less that of the guest's lowest form in the perfect crystal, so a negative one means that the interface binds it. Whether the guest would dissolve or precipitate isn't tested.", "known_errors": "In our tests on 6 cases at interfaces, twice the area moved the lowest segregation energy by 0.04 eV on average (8% of the mean size, and at most 0.11 eV), and the change in the work of separation by 0.07 eV on average (8% of the mean size, and at most 0.18 eV). Harder searches on other potentials found a form over 0.05 eV lower, in the bulk or at the interface, in none of 20 random cases, and on the faces in 4 of 20. None of those tests had a compound wire or SiO2. ", "lab_check": "Too few measurements could be compared to pass or fail our segregation energies at interfaces. Against the only one, a loosely measured enthalpy at Al's interface with Al₂O₃, r²SCAN bound the guest too weakly, by 57% of the measured size.", "clean_interface": {"method": "r²SCAN", "surface_cells_of_wire_and_partner": [7, 12], "angle_between_their_shortest_lattice_vectors_deg": 10.9, "wire_strain_percent": 0, "partner_principal_strains_percent": [-2.2, -2.2], "wire_thickness_A": 15.5, "partner_thickness_A": 11.0, "wire_atoms_in_a_full_layer": 21, "wire_atoms_added_at_the_interface": 0, "wires_outer_layers": [{"atoms": 21, "spacing_from_the_partners_first_layer_A": 2.78}], "pairs_across_the_interface": {"Co-N": {"shortest_A": 3.96}, "Co-Ta": {"shortest_A": 2.75, "within_3.55_A": {"pairs_per_nm2": 21.0, "mean_A": 3.06}}, "Si-N": {"shortest_A": 3.57}, "Si-Ta": {"shortest_A": 2.42, "within_3.37_A": {"pairs_per_nm2": 25.7, "mean_A": 2.79}}}, "a_layer_of_the_wire": "It has 3 planes, over which its values are means. The outermost plane is 2.15 Å from the partner's first layer.", "work_of_separation_J_m2": 3.88, "work_of_parting_one_layer_within_the_wire_J_m2": 2.96, "found_by": "learned potentials' searches over translations and the number of the wire's formula units, with the lowest forms relaxed in r²SCAN. The orientation and termination were chosen, and the interface was kept sharp."}, "in_the_perfect_crystal": [{"form": "in place of Co", "r²SCAN": {"site_without_the_guest": {"neighbours": "8 Si at a mean 2.30 Å", "Voronoi_volume_A3": 10.6}, "guest_to_neighbours_A": {"Si": [2.48, 2.48, 2.48, 2.48, 2.48, 2.48, 2.48, 2.48]}, "guest_Voronoi_volume_A3": 13.2, "largest_move_of_the_host_A": 0.18, "guest_Bader_charge_e": 1.88}}], "at_the_interface": [{"form": "in place of Co, 1.5 Å from the plane", "such_places_per_nm2": 1.17, "r²SCAN": {"site_without_the_guest": {"neighbours": "7 Si at a mean 2.36 Å and 3 Ta at a mean 3.12 Å", "Voronoi_volume_A3": 12.4}, "guest_off_that_site_A": 0.51, "guest_to_neighbours_A": {"Si": [2.48, 2.5, 2.53, 2.58, 2.64, 2.94, 2.96], "Ta": [2.69, 2.78, 3.02]}, "guest_Voronoi_volume_A3": 15.3, "largest_move_of_the_host_A": 0.66, "segregation_energy_eV": -1.02}}, {"form": "in place of Co, 1.4 Å from the plane (the roomiest site)", "such_places_per_nm2": 1.17, "r²SCAN": {"site_without_the_guest": {"neighbours": "7 Si at a mean 2.39 Å and 3 Ta at a mean 3.03 Å", "Voronoi_volume_A3": 12.5}, "guest_off_that_site_A": 0.56, "guest_to_neighbours_A": {"Si": [2.47, 2.47, 2.51, 2.56, 2.69, 2.91, 2.97], "Ta": [2.68, 2.82, 2.95]}, "guest_Voronoi_volume_A3": 15.2, "largest_move_of_the_host_A": 0.76, "segregation_energy_eV": -1.0}}, {"form": "in place of Co, 1.1 Å from the plane", "such_places_per_nm2": 1.17, "r²SCAN": {"site_without_the_guest": {"neighbours": "7 Si at a mean 2.27 Å", "Voronoi_volume_A3": 11.2}, "guest_off_that_site_A": 0.97, "guest_to_neighbours_A": {"Si": [2.49, 2.49, 2.51, 2.56, 2.59, 2.95, 2.99], "Ta": [2.68, 2.89, 2.97], "Co": [3.2, 3.59, 3.83, 3.91]}, "guest_Voronoi_volume_A3": 15.2, "largest_move_of_the_host_A": 1.33, "guest_Bader_charge_e": 1.75, "segregation_energy_eV": -0.49}}, {"form": "in place of Co, 1.4 Å from the plane", "such_places_per_nm2": 1.17, "r²SCAN": {"site_without_the_guest": {"neighbours": "7 Si at a mean 2.34 Å and 3 Ta at a mean 3.02 Å", "Voronoi_volume_A3": 11.8}, "guest_off_that_site_A": 0.55, "guest_to_neighbours_A": {"Si": [2.47, 2.51, 2.51, 2.59, 2.6, 2.87, 2.91], "Ta": [2.72, 2.76, 3.15]}, "guest_Voronoi_volume_A3": 15.1, "largest_move_of_the_host_A": 0.78, "guest_Bader_charge_e": 1.74, "segregation_energy_eV": -0.39}}, {"form": "in place of Co, 1.2 Å from the plane", "such_places_per_nm2": 1.17, "r²SCAN": {"site_without_the_guest": {"neighbours": "7 Si at a mean 2.32 Å and 3 Ta at a mean 3.08 Å", "Voronoi_volume_A3": 11.5}, "guest_off_that_site_A": 0.65, "guest_to_neighbours_A": {"Si": [2.48, 2.51, 2.52, 2.55, 2.56, 2.92, 3.04], "Ta": [2.71, 2.79, 3.27], "Co": [3.36, 3.43, 3.75, 3.8, 3.98, 4.19]}, "guest_Voronoi_volume_A3": 15.2, "largest_move_of_the_host_A": 0.92, "guest_Bader_charge_e": 1.66, "segregation_energy_eV": -0.14}}, {"form": "off its site, 1.1 Å from the plane, with one Co site (the tightest) left empty 1.5 Å away", "such_places_per_nm2": 1.17, "r²SCAN": {"site_without_the_guest": {"neighbours": "7 Si at a mean 2.23 Å and 1 Ta at a mean 2.94 Å", "Voronoi_volume_A3": 10.5}, "guest_off_that_site_A": 1.54, "guest_to_neighbours_A": {"Si": [2.41, 2.46, 2.56, 2.6, 2.69], "Ta": [2.7, 2.74, 3.07], "Co": [2.96, 3.06]}, "guest_Voronoi_volume_A3": 15.5, "largest_move_of_the_host_A": 1.82, "segregation_energy_eV": 0.28}}], "lowest_form": {"segregation_energy_eV": {"r²SCAN": -1.02, "PBEsol": -1.13, "RPBE": -1.06}, "agreement": "The methods agree on the sign. In r²SCAN, PBEsol and RPBE the interface binds the guest. They span 0.11 eV, or 10% of the largest."}, "cohesion": {"method": "The cell is parted between its two materials by 13 Å of vacuum, with a dipole correction, and relaxed. The change in the work of separation is the guest's energy on the faces less that in its lowest form at the interface (Rice and Wang's measure), so a positive one strengthens it and a negative one embrittles it. This is ideal brittle parting, with no plasticity, and it matters only as far as the guest gathers there. r²SCAN relaxed 3 of the potential's forms on the faces. The two materials stay joined at the cell's second interface.", "lab_check": "This sort missed its lab check, of the sign of a guest's effect on adhesion. With the guest in the lowest form that counted on either face, r²SCAN (in some cases r²SCAN+rVV10) had the right sign in 12 of 13 cases where it lowers a measured adhesion, and in 6 of 11 where it raises one (3 of 11 before we found values on oxides' faces unsound, and stopped counting them). With the guest kept on the wire's face those were 9 of 13 and 9 of 11. Most of the measurements are loose, and a bare face can be far more reactive than a real one.", "with_the_guest_on_the_face_of_the_wire": {"form": "in place of Co, in the outermost plane of the face of CoSi2", "r²SCAN": {"site_without_the_guest": {"neighbours": "7 Si at a mean 2.28 Å"}, "guest_off_that_site_A": 0.72, "guest_to_neighbours_A": {"Si": [2.44, 2.44, 2.44, 2.66, 2.66, 2.66, 2.95]}, "largest_move_of_the_host_A": 0.33, "guest_Bader_charge_e": 1.67, "change_in_work_function_eV": -0.28, "segregation_energy_eV": -1.76}, "change_in_work_of_separation_eV_per_guest": {"r²SCAN": -0.74, "PBEsol": -0.59, "RPBE": -0.46}, "at_this_coverage": {"r²SCAN": {"J_m2": -0.14, "percent_of_the_clean_work": -3.6}}, "agreement": "The methods agree on the sign. In r²SCAN, PBEsol and RPBE it lowers the work of separation of the interface. They span 0.28 eV, or 38% of the largest."}, "with_the_guest_on_the_face_of_the_other_material": {"form": "2.1 Å beyond the outermost plane of the face of TaN, with one Co site left empty on the other face", "r²SCAN": {"site_without_the_guest": {"neighbours": "7 Si at a mean 2.28 Å"}, "guest_to_neighbours_A": {"Ta": [2.7, 2.7, 2.7]}, "largest_move_of_the_host_A": 0.14, "change_in_work_function_eV": -0.56, "segregation_energy_eV": -1.08}, "change_in_work_of_separation_eV_per_guest": {"r²SCAN": -0.06, "PBEsol": 0.31, "RPBE": 0.2}, "at_this_coverage": {"r²SCAN": {"J_m2": -0.01, "percent_of_the_clean_work": -0.3}}, "agreement": "The methods disagree on the sign. In r²SCAN it lowers the work of this parting, which isn't the easiest. In PBEsol and RPBE it raises the work of this parting, which isn't the easiest. They span 0.37 eV, or 119% of the largest."}, "notes_on_the_results": {"doubts": ["The clean CoSi2 parts more easily within itself, so this isn't where the joint would break, and its own atoms may also gain by staying on the other face."]}}, "structure": {"about": "The lowest form at the interface, relaxed in r²SCAN, in Å, from the guest outwards. The interface is normal to z.", "cell": [[9.396, 3.255, 0.0], [-7.517, 6.51, 0.0], [-0.164, 0.915, 26.537]], "atoms": "Al 0.00 0.00 0.00; Si -1.86 -1.63 -0.01; Si -0.02 2.49 0.17; Si 1.92 -1.65 0.11; Si 1.90 0.81 -1.54; Si -2.01 0.87 -1.47; Ta 0.83 -1.14 2.29; Ta -0.07 1.50 2.33; Si -0.14 -2.55 -1.45; Si -0.02 -0.29 -2.94; Ta -1.96 -0.55 2.23; Co 1.89 2.94 -0.76; Ta 2.72 1.02 2.15; Co -2.05 2.97 -0.57; Co 3.63 -0.23 -0.40; Co -3.66 -0.36 -0.39; N 1.19 0.47 3.72; Ta -1.04 -3.32 2.12; Co 1.77 -3.58 -0.90; N -0.73 -1.69 3.67; Ta -2.85 2.13 2.21; Co -1.89 0.76 -3.67; N -1.65 1.04 3.72; Co 1.86 0.73 -3.75; Si 3.76 1.98 0.00; Co -2.03 -3.72 -0.45; Si -0.06 4.05 -1.55; Co -0.08 -2.45 -3.67; Si -4.05 1.89 0.03; Ta 3.70 -1.65 2.12; Si -1.93 2.96 -2.95; Si 1.86 2.92 -3.04; Ta 1.80 3.69 2.14; Si 3.66 -2.47 -1.51; Ta 1.79 -3.82 2.06; Si 3.72 -0.32 -2.91; N 2.13 -2.22 3.63; Si -3.77 -0.33 -2.90; Ta -0.99 4.25 2.12; Si -0.02 1.84 -4.51; N 0.24 3.21 3.67; Si -1.94 -3.60 -2.93; Si -1.95 -1.40 -4.49; Si 1.84 -1.43 -4.53; Si 1.85 -3.59 -3.11; N -3.55 -1.13 3.60; Ta -4.76 -0.01 2.15; Ta 0.86 -1.14 5.11; N 3.99 -0.05 3.57; Ta -0.08 1.58 5.13; N 3.06 2.65 3.62; Co -0.04 4.01 -3.75; Ta -1.97 -0.60 5.09; Si 5.42 -1.40 -0.05; Si 5.56 0.76 -1.39; N -2.57 3.76 3.63; Co -3.80 -2.50 -3.65; Co 3.74 -2.45 -3.75; Ta 2.74 1.04 5.08; Si -5.63 0.74 -1.51; Ta 5.56 0.52 1.95; N -4.46 1.60 3.61; Ta -1.03 -3.31 5.06; Si 3.74 1.82 -4.51; Si -3.76 1.86 -4.50; Ta -2.91 2.13 5.09; Si -1.88 0.74 -6.00; Si 1.88 0.73 -6.04; Ta 3.68 -1.67 5.06; Si -0.02 -4.66 -4.50; Si -0.01 -2.51 -6.01; Ta 1.80 3.75 5.08; N 1.18 0.50 6.54; Ta -1.02 4.30 5.07; N -0.72 -1.69 6.53; Co -5.62 0.73 -3.76; N -1.66 1.04 6.54; Ta -4.79 -0.04 5.06; Co 0.00 1.81 -6.79; Co -1.88 -1.43 -6.77; Co 1.87 -1.45 -6.80; N 2.11 -2.22 6.52; Si 0.00 3.99 -6.04; N 0.23 3.22 6.55; Si 5.62 -1.39 -4.51; N -3.55 -1.13 6.51; Ta 5.55 0.50 5.02; Si -3.76 -2.51 -6.00; Si 3.76 -2.52 -6.04; Si 0.00 -0.36 -7.56; N 3.98 -0.05 6.51; N 3.04 2.67 6.54; N 6.80 -0.58 3.56; Si -7.48 1.87 0.02; Co -3.75 1.82 -6.78; N -2.59 3.76 6.53; Co 3.76 1.82 -6.79; N -4.48 1.59 6.52; Ta -5.73 2.66 5.05; Ta 0.85 -1.13 7.97; Ta -0.08 1.59 7.99; Ta -1.98 -0.59 7.96; Co 0.00 -4.68 -6.78; Si -1.87 2.91 -7.53; Si -5.64 0.73 -6.05; Si 1.88 2.90 -7.55; N -7.29 2.11 3.58; Si 3.76 -0.35 -7.54; Si -3.75 -0.36 -7.55; Ta 2.73 1.05 7.99; Si 1.88 -3.62 -7.54; Si -1.87 -3.60 -7.56; Ta -1.04 -3.31 7.97; Ta -2.91 2.14 7.97; Co 5.65 -1.42 -6.79; Ta 3.67 -1.67 7.98; Ta 1.79 3.76 8.03; Ta -1.03 4.30 7.99; Si 0.06 1.77 -9.08; Ta -4.80 -0.03 7.97; Si -1.85 -1.46 -9.07; Si 1.90 -1.46 -9.07; N 6.80 -0.59 6.50; N 1.17 0.48 9.40; N -0.74 -1.68 9.37; N -1.65 1.04 9.38; Ta 5.54 0.50 7.95; Co 0.03 -0.39 -9.87; N 2.10 -2.22 9.42; Si -3.72 1.78 -9.06; Si 3.80 1.82 -9.07; N 0.22 3.21 9.47; N -7.30 2.12 6.53; N -3.55 -1.11 9.37; Ta -5.74 2.67 7.98; N 3.96 -0.04 9.42; Si 0.01 -4.73 -9.06; N 3.04 2.68 9.47; Co -1.81 2.86 -9.83; Co 1.92 2.87 -9.86; N -2.60 3.77 9.42; N -4.47 1.61 9.40; Co 3.80 -0.34 -9.83; Co -3.71 -0.38 -9.87; Co 1.88 -3.66 -9.83; Co -1.85 -3.63 -9.87; Si 5.68 -1.45 -9.07; Si -1.83 0.70 -10.63; Si 1.91 0.70 -10.62; Ta 0.81 -1.20 10.82; Si 0.04 -2.56 -10.64; Ta -0.09 1.55 10.88; Ta -1.98 -0.58 10.88; Ta 2.67 1.04 10.91; Si 0.05 3.96 -10.62; Si 3.79 -2.55 -10.42; Ta -2.84 2.14 10.83; Ta -1.08 -3.28 10.87; Si -3.72 -2.54 -10.64; N 6.77 -0.58 9.40; Ta 3.66 -1.66 10.97; Ta -1.02 4.35 10.91; Ta -4.76 -0.01 10.87; Ta 1.78 3.76 11.12; Si -5.60 0.69 -10.63; Si 0.10 -0.41 -12.10; Ta 5.49 0.57 10.81; N -7.31 2.13 9.47; Si -1.79 2.85 -12.07; Ta -5.71 2.63 10.91; Si 1.94 2.85 -12.11; Si -3.71 -0.36 -12.10; Si 3.81 -0.38 -12.07; Si 1.92 -3.68 -12.08; Si -1.84 -3.69 -12.10; Si 1.93 -0.61 13.00; Co 1.85 0.69 -13.04; Co -1.81 0.68 -13.09; Si -0.13 2.81 13.03; Co 0.05 -2.58 -13.11; Si -1.82 -1.48 -13.20; Co 3.82 -2.57 -12.61; Si 0.03 -3.86 13.03; Co 0.11 4.01 -13.04; Si 3.56 2.59 13.03; Co -3.70 -2.56 -13.11; Si -3.90 2.84 13.01; Si 5.42 -0.69 13.00; Co -5.54 0.60 -13.04"}, "run_times": ["relaxations with the learned potential PET-MAD, which propose the guest's sites, 3 runs (96 to 189 atoms): 104 to 468 s each on 16 vCPUs (AMD EPYC, Intel Xeon).", "r²SCAN relaxation, 16 runs (96 to 189 atoms): 70 to 2,531 s each on 8 vCPUs (AMD EPYC, Intel Xeon).", "r²SCAN single point, with a search for lower electronic states, in the DFT code, 2 runs (96 atoms): 477 to 515 s each on 8 vCPUs (AMD EPYC).", "PBEsol stresses of the perfect crystal, for its lattice, in the DFT code (3 atoms): 6 s on 16 vCPUs (AMD EPYC).", "PBEsol single point, with a search for lower electronic states, in the DFT code, 2 runs (96 atoms): 220 to 275 s each on 8 vCPUs (AMD EPYC, Intel Xeon).", "RPBE stresses of the perfect crystal, for its lattice, in the DFT code (3 atoms): 6 s on 16 vCPUs (AMD EPYC).", "RPBE single point, with a search for lower electronic states, in the DFT code, 2 runs (96 atoms): 225 to 517 s each on 8 vCPUs (AMD EPYC, Intel Xeon).", "r²SCAN single point, with a search for lower electronic states, in the DFT code, 2 runs (189 atoms): 69 to 684 s each on one H200.", "r²SCAN single point, with a search for lower electronic states, in the DFT code, 6 runs (189 atoms): 1,202 to 4,202 s each on 16 vCPUs (Intel Xeon).", "PBEsol single point, with a search for lower electronic states, in the DFT code, 3 runs (189 atoms): 31 to 56 s each on one H100.", "PBEsol single point, with a search for lower electronic states, in the DFT code, 2 runs (189 atoms): 41 to 43 s each on one H200.", "RPBE single point, with a search for lower electronic states, in the DFT code, 3 runs (189 atoms): 32 to 49 s each on one H100.", "RPBE single point, with a search for lower electronic states, in the DFT code, 2 runs (189 atoms): 30 to 46 s each on one H200.", "r²SCAN relaxation (189 atoms): 21 s on one H200.", "r²SCAN relaxation, 4 runs (189 atoms): 22 to 28 s each on one H100.", "r²SCAN single point, with a search for lower electronic states, in the DFT code, 2 runs (189 atoms): 187 to 476 s each on one H100."]}